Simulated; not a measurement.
{"formula": "NiCO4", "space_group": "P2_1", "property": "magnetic ordering temperature, exchange couplings and magnons", "method": {"name": "r²SCAN+U (U = 2.4 eV on Ni) fit to collinear orders' energies, with a classical Monte Carlo", "program": "The DFT code and UppASD 6.0.2", "known_error": "On oxides and fluorides with a U it was mostly too low, and came within a quarter of the measured ordering temperature for 7 of 9 in our first test but only 1 of 11 in a second, where it gave 0.1 to 2 times the measured one, and it was far too high for a ferromagnetic iodide."}, "notes": ["These values belong to the calculated collinear order, which may well not be the real one, and another order would have others.", "The couplings are from the energies of collinear orders, with the relaxed crystal held. 26 runs were made, in cells of up to 48 atoms. The k-meshes have 20 to 40 points.", "The Curie–Weiss temperature is much rougher than an ordering temperature, and can have the wrong sign where couplings compete.", "With the same couplings, quantum spins S would have mean-field and Curie–Weiss temperatures (S + 1)/S times as large as these classical ones.", "With a U the couplings and magnons may still be too strong. Classical spins order too low, which can hide that in the temperature.", "An element's sites are numbered as they come in the structure.", "The remaining notes are on the crystal's structure and ground state.", "In our tests on oxides, the gap in r²SCAN with a U missed measured ones by 0.5 eV on average, and was about as often too wide as too narrow.", "r²SCAN+U can choose the wrong magnetic order, or give one to a crystal that really has none."], "caution": "Some of these results are doubtful; see the notes after them.", "values": {"curie_temperature_K": null}, "structure": {"cell": {"a": 3.093, "b": 8.851, "c": 9.189, "beta": 90.71}, "sites": [["Ni", "2a", 0.109, 0, 0.3778], ["Ni", "2a", 0.1116, 0.8595, 0.8722], ["C", "2a", 0.3029, 0.3209, 0.4055], ["C", "2a", 0.3064, 0.5303, 0.9024], ["O", "2a", 0.0515, 0.7164, 0.2334], ["O", "2a", 0.1187, 0.2068, 0.4572], ["O", "2a", 0.1302, 0.6488, 0.946], ["O", "2a", 0.1356, 0.0982, 0.7537], ["O", "2a", 0.3783, 0.4195, 0.9931], ["O", "2a", 0.3791, 0.4373, 0.4884], ["O", "2a", 0.3902, 0.3306, 0.268], ["O", "2a", 0.391, 0.5068, 0.7654]], "relaxed_in": "r²SCAN+U (U = 2.4 eV on Ni)", "starting_structure": "a calculated one from the Alexandria database"}, "ground_state": {"method": "r²SCAN+U", "program": "dft", "energy_above_hull_meV_per_atom": 106, "magnetic_order": "ferrimagnetic"}, "notes_on_the_results": {"notes": ["The fit is too poor for any of the figures below to be given as a value. Such a misfit comes from couplings of more than two spins, from orbitals that are filled differently in different orders, or from longer couplings than could be fitted.", "They are fitted to E = −Σ J e·e over pairs of unit vectors, so a positive J favours parallel spins. There are 14 couplings, out to 6.6 Å, which take in those of longer bonds. Of the couplings, 7 are too small to tell from none, and taken as none. The fit has no separate term for 7 bonds within that reach. The fit misses the energies by 18 meV per spin, where those energies span 240 meV per spin. The spins are Ni2 1.0 and Ni1 1.0 μB, as their shares of the net moment when all are parallel.", "The chief couplings in meV, each with the first atom's number of such neighbours and how their spins lie: Ni1–Ni1 −45.1 (2 at 3.09 Å, parallel); Ni2–Ni1 +49.9 (1 at 4.81 Å, opposed), +53.6 (1 at 5.68 Å, opposed), +59.0 (1 at 6.15 Å, opposed), +54.2 (1 at 6.58 Å, opposed); Ni2–Ni2 −51.1 (2 at 5.06 Å, parallel), −59.4 (2 at 5.54 Å, parallel).", "All of one atom's couplings add up to: Ni2 −438, Ni1 −307 meV. In such a sum each counts as positive where it favours this order. In the model, parallel spins lie 217 meV per spin below this order, with the structure held.", "Cooled in UppASD, the model ends in a spiral or canted state, 270 meV per spin below this order. In that state the Ni2–Ni1 pairs at 5.68 Å that are opposed in this order have a mean cosine of +0.93, and the Ni2–Ni1 pairs at 6.58 Å that are opposed in this order have a mean cosine of +0.96.", "In a classical Monte Carlo (UppASD) the cooled state orders at 76 K, against 856 K in mean field. That state isn't the collinear order that was calculated. In one direction its order has next to no stiffness, since its layers or chains are hardly coupled or since couplings cancel, and a lone layer or chain of such spins never quite orders. So the Monte Carlo's figure is only an estimate: the temperature at which the order spreads across the finite sample that was simulated, or across one of its layers. Whether and where the real crystal orders would depend on its anisotropy and on quantum fluctuations, which are left out. The Curie–Weiss temperature is +237 K.", "The remaining notes are on the crystal's structure and ground state.", "The crystal's relaxation began in space group P2_1/c with 24 atoms in the primitive cell, and didn't keep that symmetry.", "The crystal holds O₂ or O₃ units that are hardly reduced. They gain from oxygen's fitted energy without having reacted, so it looks more stable than it is."]}, "run_times": {"this_property": ["r²SCAN+U single point, 2 runs (24 atoms, 40 k-points, spin-polarised): 56 to 71 s each on 4 vCPUs (AMD EPYC).", "r²SCAN+U single point, 24 runs (spin-polarised): from 16 s (24 atoms, 40 k-points) to 51 s (48 atoms, 24 k-points) on 16 vCPUs (AMD EPYC), summing to 13 min.", "UppASD, classical Heisenberg Monte Carlo temperature scan with the model's ground state (4 spins and 14 couplings per cell, supercells of some thousands of spins): 1.9 min on 16 vCPUs (AMD EPYC).", "Together these used 4.2 vCPU-hours."]}}